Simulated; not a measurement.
{"formula": "V12PtAl3", "space_group": "Pmmm", "property": "surface energy and work function", "of": {"face": "(0 1 0)", "terminations": ["V4Al2, with 2 V at 1.18 Å beneath it as cut", "2 V, with V4PtAl at 1.20 Å beneath it as cut"]}, "method": {"name": "r²SCAN on a slab", "program": "dft", "known_error": "In our r²SCAN tests on four faces of Fe and Ni, work functions were 0.25 to 1.0 eV too low, and Fe's mean surface energy matched measurement; other magnets' are untested."}, "notes": ["The slab was started in the crystal's magnetic order, and no other was tried at the face.", "The surface stress is rough: in our test on one face of a metal, it went from 0.8 to 1.9 N/m with the mesh and the thickness.", "The moments are sizes, for each element's outermost atoms, however deep those lie. Each is within a sphere whose radius is about 0.4 of its atom's shortest bond, so a change in that bond at the face changes the value by that alone.", "The cut breaks 39.1 V–V (2.35 to 2.96 Å), 21.7 V–Al (2.67 to 2.70 Å) and 4.3 V–Pt (2.65 Å) bonds per nm², for the two new faces together.", "The slab's two sides differ, so its energy and stress are their means, and any pair of numbers is in the order of the terminations.", "The slab is bare and stoichiometric. A learned potential (PET-OMat) chose its cut and starting positions, from which r²SCAN relaxed it, with its middle held. A reconstruction may have been missed, and no other thickness was tried.", "The values leave out spin–orbit coupling.", "The remaining notes are on the crystal's structure and ground state.", "r²SCAN can give a metal moments that are too large, or that the real one lacks, and can choose the wrong order."], "caution": "Some of these results are doubtful; see the notes after them.", "values": {"mean_surface_energy_J_per_m2": 2.4, "work_function_eV": [4.46, 3.74], "mean_tensile_surface_stress_averaged_over_directions_N_per_m": 2.1, "outer_atoms_move_out_from_slab_middle_A": [{"V": -0.16, "Al": 0.19}, {"V": 0.0}], "moment_within_spheres_of_topmost_atoms_μB": [{"V": {"least": 0.84, "greatest": 1.26}}, {"V": {"least": 1.79, "greatest": 2.12}}], "their_moment_within_spheres_in_the_crystal_μB": [{"V": 0.0}, {"V": 0.72}]}, "structure": {"cell": {"a": 4.787, "b": 4.764, "c": 9.615}, "sites": [["V", "2m", 0, 0.2493, 0], ["V", "2n", 0, 0.2471, 0.5], ["V", "2s", 0.5, 0, 0.1203], ["V", "2s", 0.5, 0, 0.3673], ["V", "4x", 0.2551, 0.5, 0.2499], ["Pt", "1f", 0.5, 0.5, 0], ["Al", "1h", 0.5, 0.5, 0.5], ["Al", "2q", 0, 0, 0.2506]], "relaxed_in": "r²SCAN", "starting_structure": "a calculated one from the Alexandria database", "slab": {"atoms": 48, "thickness_A": 14.3, "surface_cell": {"a": 4.79, "b": 9.62, "gamma": 90.0}}}, "ground_state": {"method": "r²SCAN", "program": "dft", "energy_above_hull_meV_per_atom": 65, "magnetic_order": "antiferromagnetic"}, "notes_on_the_results": {"notes": ["Another cut of this face, which the learned potential puts about as low or lower, wasn't calculated to the end or failed a check."]}, "run_times": {"this_property": ["The learned potential PET-OMat, first guess at the structure, which DFT may not use (16 atoms): 7 s on 4 vCPUs (AMD EPYC).", "The learned potential PET-OMat, screening and relaxations of candidate slabs, 3 runs (at most 96 atoms): from 54 s (1 face) to 5.1 min (15 faces) on 16 vCPUs (AMD EPYC), summing to 7.7 min.", "r²SCAN relaxation in a fixed cell, 5 runs (spin-polarised, cell with vacuum): from 2.1 min to 14 min (both of those: 48 atoms, 32 k-points, 6 steps) on 16 vCPUs, summing to 36 min.", "r²SCAN single point, 9 runs (spin-polarised): from 51 s (16 atoms, 1,008 k-points) to 32 min (96 atoms, 36 k-points, cell with vacuum) on 16 vCPUs, summing to 60 min.", "r²SCAN relaxation in a fixed cell, with its SCF unconverged, 2 runs (64 atoms, 36 k-points, spin-polarised, cell with vacuum): 54 to 94 min each on 16 vCPUs.", "r²SCAN relaxation in a fixed cell, out of memory (64 atoms, 36 k-points, spin-polarised, cell with vacuum): 8 s on 32 vCPUs (Intel Xeon).", "Together these used 67 vCPU-hours.", "These runs were for 6 cuts of its faces together."]}}